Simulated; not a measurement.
{"formula": "LiTiO(PO4)", "space_group": "Pnma", "property": "spin–orbit splittings at the band edges", "method": {"name": "r²SCAN with spin–orbit coupling", "program": "dft", "known_error": "In our tests on 11 semiconductors with no atom heavier than tellurium, r²SCAN's split-off energies were typically 5% under the measured ones (in Carrier and Wei, arXiv:cond-mat/0403409), while its gaps are usually too narrow, and its spin splittings have had only one test against measurement (Sakano et al., arXiv:1205.3005)."}, "notes": ["The bands, and so the gap, were made self-consistent with spin–orbit coupling, with no atom moved.", "The crystal has an inversion, which with time reversal keeps every level twofold, so no band's spins are split.", "Coordinates of k are in the reciprocal axes of the conventional cell.", "The remaining notes are on the crystal's structure and ground state.", "In a wide-gap oxide of Ti, V, Nb, Ta, Mo or W, the gap in r²SCAN is typically 0 to 15% below the measured edge of absorption, by our tests."], "values": {"r²SCAN_gap_without_the_coupling_eV": 3.66, "r²SCAN_gap_with_the_coupling_eV": 3.66, "valence_top_at": "zone-boundary point k = (0, 0, 0.5)", "conduction_bottom_at": "Γ", "valence_spin_splitting_meV": 0, "valence_spin_splitting_coefficient_α_eV_Å": 0, "conduction_spin_splitting_meV": 0, "conduction_spin_splitting_coefficient_α_eV_Å": 0}, "structure": {"cell": {"a": 7.377, "b": 6.385, "c": 7.244}, "sites": [["Li", "4a", 0, 0, 0], ["Ti", "4c", 0.1654, 0.25, 0.2796], ["P", "4c", 0.374, 0.25, 0.8714], ["O", "4c", 0.0489, 0.25, 0.5141], ["O", "4c", 0.206, 0.25, 0.9984], ["O", "4c", 0.3889, 0.25, 0.3456], ["O", "8d", 0.1282, 0.5563, 0.2464]], "relaxed_in": "r²SCAN", "starting_structure": "a measured one from the Crystallography Open Database"}, "ground_state": {"method": "r²SCAN", "program": "dft", "energy_above_hull_meV_per_atom": 0, "magnetic_order": "none"}, "notes_on_the_results": {"notes": ["Without the coupling, neither edge is a threefold level that lies clear of the other bands, so no split-off energy is given."]}, "run_times": {"this_property": ["r²SCAN+SOC single point with band energies (32 atoms, 36 k-points, with a search for the band edges over many further k-points): 23 s on 16 vCPUs (AMD EPYC)."]}}